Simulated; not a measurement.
{"formula": "Cu2HgSiTe3S", "space_group": "Cm", "property": "Seebeck coefficient against doping and temperature", "of": {"carriers": "electrons"}, "method": {"name": "Boltzmann equation at a constant relaxation time, on HSE06's bands with spin–orbit coupling, as our own script fitted them to its levels and r²SCAN's", "program": "The DFT code and BoltzTraP2 26.3.1", "known_error": "In our tests on 16 doped crystals with gaps under 1 eV in r²SCAN, it missed 66 measured coefficients by 20 μV/K in the median, and nine in ten by under 70."}, "notes": ["BoltzTraP2 interpolated the bands from 458 k-points that symmetry leaves distinct, and misses further points near the edges by about 1 meV.", "Each mass is that of one parabolic band with as many electrons and the same conductivity or Seebeck coefficient. Those are of the electrons alone, and count the undoped crystal's own among them.", "The values without an axis are for grains of all orientations side by side. In so low a symmetry the axes are the conductivity's principal ones, which are found anew at each doping and temperature.", "While one sign of carrier conducts, the coefficient depends on how the relaxation time changes with energy, and not on its length. The second set of values has scattering in proportion to the density of states, which in doped crystals missed measurements by more, nearly always falling short, and sometimes had the wrong sign.", "Doping only moves the Fermi level in the static crystal's bands, which is crude at 10²¹ per cm³. Phonon drag and polarons are left out, and whether the crystal can be so doped or so heated isn't calculated.", "The remaining notes are on the crystal's structure and ground state.", "r²SCAN+rVV10 puts Cu's and Ag's filled d levels too high, so such a compound's gap is typically 0.6 to 1.1 eV too narrow, and can close."], "caution": "Some of these results are doubtful; see the notes after them.", "values": {"net_doping_per_cm3": [1e+18, 1e+19, 1e+20, 1e+21], "seebeck_coefficient_microvolt_per_K": {"300 K": [-290, -123, -45, null], "600 K": [-398, -216, -89, null], "900 K": [-415, -281, -132, null]}, "seebeck_coefficient_with_scattering_by_density_of_states_microvolt_per_K": {"300 K": [-239, -71, -16, null], "600 K": [-324, -140, -32, null], "900 K": [-362, -193, -52, null]}, "seebeck_coefficient_by_axis_microvolt_per_K": {"best conducting": {"300 K": [-293, -125, -47, null], "600 K": [-401, -218, -92, null], "900 K": [-420, -284, -135, null]}, "second": {"300 K": [-286, -120, -44, null], "600 K": [-394, -212, -89, null], "900 K": [-427, -280, -136, null]}, "third": {"300 K": [-291, -124, -43, null], "600 K": [-399, -216, -83, null], "900 K": [-388, -275, -118, null]}}, "conductivity_over_relaxation_time_1e18_per_ohm_m_s": {"300 K": [0.14, 1.3, 11, null], "600 K": [0.13, 1.3, 11, null], "900 K": [0.14, 1.2, 10, null]}, "conductivity_over_relaxation_time_by_axis_1e18_per_ohm_m_s": {"best conducting": {"300 K": [0.18, 1.7, 15, null], "600 K": [0.17, 1.6, 15, null], "900 K": [0.18, 1.5, 14, null]}, "second": {"300 K": [0.15, 1.4, 11, null], "600 K": [0.14, 1.3, 11, null], "900 K": [0.14, 1.2, 11, null]}, "third": {"300 K": [0.088, 0.84, 7.2, null], "600 K": [0.082, 0.8, 6.8, null], "900 K": [0.087, 0.74, 6.3, null]}}, "undoped_seebeck_coefficient_microvolt_per_K": {"600 K": -195, "900 K": -169}, "undoped_seebeck_coefficient_with_scattering_by_density_of_states_microvolt_per_K": {"600 K": -457, "900 K": -349}, "undoped_seebeck_coefficient_by_axis_microvolt_per_K": {"best conducting": {"600 K": -34, "900 K": -98}, "second": {"600 K": -342, "900 K": -247}, "third": {"600 K": -331, "900 K": -204}}, "undoped_conductivity_over_relaxation_time_1e18_per_ohm_m_s": {"600 K": 0.0029, "900 K": 0.056}, "undoped_conductivity_over_relaxation_time_by_axis_1e18_per_ohm_m_s": {"best conducting": {"600 K": 0.0041, "900 K": 0.077}, "second": {"600 K": 0.0027, "900 K": 0.054}, "third": {"600 K": 0.0019, "900 K": 0.038}}, "undoped_carriers_of_each_sign_per_cm3": {"600 K": 1.5e+16, "900 K": 3.2e+17}, "fermi_level_above_the_conduction_band_bottom_eV": {"300 K": [-0.02, 0.07, 0.28, null], "600 K": [-0.1, 0.03, 0.27, null], "900 K": [-0.21, -0.02, 0.24, null]}, "conductivity_mass_in_electron_masses": {"300 K": [0.2, 0.21, 0.25, null], "600 K": [0.22, 0.23, 0.26, null], "900 K": [0.24, 0.24, 0.27, null]}, "seebeck_mass_in_electron_masses": {"300 K": [0.2, 0.22, 0.33, null], "600 K": [0.24, 0.25, 0.34, null], "900 K": [0.28, 0.29, 0.37, null]}, "highest_power_factor_over_relaxation_time_1e10_W_per_m_K2_s": {"300 K": 2.8, "600 K": 11, "900 K": 23}, "doping_at_that_power_factor_per_cm3": {"300 K": 3e+20, "600 K": 4e+20, "900 K": 4e+20}, "seebeck_coefficient_at_that_power_factor_microvolt_per_K": {"300 K": -30, "600 K": -58, "900 K": -82}, "with_a_coefficient_of_at_least_100_microvolt_per_K": {"highest_power_factor_over_relaxation_time_1e10_W_per_m_K2_s": {"300 K": 2.1, "600 K": 8.6, "900 K": 20}, "doping_at_that_power_factor_per_cm3": {"300 K": 2e+19, "600 K": 8e+19, "900 K": 2e+20}, "seebeck_coefficient_at_that_power_factor_microvolt_per_K": {"300 K": -100, "600 K": -100, "900 K": -101}}, "gap_of_these_bands_eV": 0.7}, "structure": {"cell": {"a": 8.411, "b": 8.466, "c": 7.002, "beta": 125.91}, "sites": [["Cu", "4b", 0, 0.2233, 0], ["Hg", "2a", 0.5018, 0, 0.4775], ["Si", "2a", 0.0093, 0, 0.455], ["Te", "2a", 0.6353, 0, 0.1895], ["Te", "4b", 0.1296, 0.2261, 0.7465], ["S", "2a", 0.0992, 0, 0.2227]], "relaxed_in": "r²SCAN+rVV10", "starting_structure": "a calculated one from the Open Quantum Materials Database"}, "ground_state": {"method": "r²SCAN+rVV10", "program": "dft", "energy_above_hull_meV_per_atom": 45, "magnetic_order": "none"}, "notes_on_the_results": {"notes": ["The bands are r²SCAN's, corrected by a fit to HSE06's own levels at 42 k-points. Near the edges the fit misses a point that is left out of it by about 5 meV, on average.", "The bands have a gap of 0.70 eV, against a gap of 0.18 eV in r²SCAN with spin–orbit coupling. HSE06 was made self-consistent on a thin k-mesh, which can widen a narrow gap by about 0.05 eV.", "Within 0.3 eV of their bottom, the conduction bands have minima at the zone-boundary point k = (1, 0, −0.5) (one valley) and at Γ (one valley, 0.13 eV higher). Here k is in the reciprocal axes of the conventional cell. Valleys with a barrier of under 15 meV between them count as one.", "The undoped crystal's own electrons and holes change the coefficient by 10 μV/K or more up to 10¹⁸ per cm³ at 900 K, and the second set's often at heavier doping and lower temperature too. Those values hang on the gap, and on giving electrons and holes the same relaxation time.", "The undoped values hang on the gap, and the coefficient above all on the assumption that electrons and holes have the same relaxation time. At 600 K they hold only for a perfect crystal, since a real one's defects can outnumber so few carriers. At 300 K the gap is too wide for the sums to give them.", "A null Seebeck coefficient at one doping is where the Fermi level would lie over 0.5 eV beyond the gap, which wasn't calculated.", "The highest power factor is sought among the dopings of 10¹⁷ to 10²¹ per cm³ that give the coefficient the carriers' own sign, and leave the Fermi level within 0.5 eV of the gap. At 300, 600 and 900 K it is still rising at one of those limits. At 300, 600 and 900 K its coefficient is under 100 μV/K in size, so the carriers' own conduction of heat would leave a poor thermoelectric."]}, "run_times": {"this_property": ["r²SCAN single point, 2 runs (8 atoms): 10 s (48 k-points) and 29 s (200 k-points) on 4 vCPUs (AMD EPYC).", "r²SCAN single point with band energies (8 atoms, 120 k-points, bands at 172 k-points): 16 s on 16 vCPUs (AMD EPYC).", "r²SCAN single point with band energies (8 atoms, 120 k-points, bands at 10 k-points): 18 s on 4 vCPUs (AMD EPYC).", "r²SCAN+SOC single point with band energies, 9 runs (8 atoms, 100 k-points): from 26 s (bands at 24 k-points) to 98 s (bands at 63 k-points) on 16 vCPUs (Intel Xeon), summing to 8.9 min.", "Gaussian-process model of a hybrid's correction to the bands, 3 runs: 2 s each on 4 vCPUs (AMD EPYC), summing to 6 s.", "HSE06+SOC single point with band energies, 2 runs (8 atoms, 16 k-points, light settings): 4.1 min (bands at 15 k-points) and 5.1 min (bands at 19 k-points) on 16 vCPUs (Intel Xeon).", "BoltzTraP2, band interpolation and Boltzmann transport (8 atoms, 8 bands, 458 irreducible k-points): 21 s on 4 vCPUs (AMD EPYC).", "BoltzTraP2, band interpolation and search for valleys (8 atoms, 8 bands, 458 irreducible k-points): 18 s on 4 vCPUs (AMD EPYC).", "Together these used 5.0 vCPU-hours."]}}